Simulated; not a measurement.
{"fragment": "Mo(C6H6)(CO)3", "formula": "MoC9H6O3", "covered_by": "H*, 20 in the cell, or 11.4 a nm²", "abbreviations": {"C6H6": "benzene, C6H6"}, "face": "Mo(110)", "about": "Part of a network of reactions for the thermal atomic layer deposition of Mo on itself. The slab was cut from the crystal at rev-vdW-DF2's lattice (a = 3.149 Å), and is 6.7 Å thick, with its lowest 50% of atoms held. In rev-vdW-DF2's tests of this slab with Cl, CO and an adatom, a finer k-mesh than the energies' moved an energy of adsorption by up to 0.03 eV (1.5%), a wider cell (where the site was the same) by 0.02 eV (0.8%), and more held layers by 0.02 eV (0.9%), where the percentages are of those energies' mean size. ", "method": "Plane-wave PAW DFT in our DFT code. rev-vdW-DF2 made the structures and vibrations, from starts that learned potentials proposed, and r²SCAN+rVV10, optB88-vdW and RPBE are single points on those structures. optB88-vdW is close kin to rev-vdW-DF2, so their agreement shows little. RPBE has no dispersion, so it binds large fragments too weakly, to the slab and to each other. A star marks what is adsorbed. Energies are electronic, with no zero-point energy unless they say so. PET-MAD ran with D3 dispersion. The slab is Mo100, with its lowest 50 atoms held, in a cell of 1.75 nm² by 25 Å, with a dipole correction. Its k-mesh is 2×2 shifted for structures and 3×3 for energies, which are extrapolated from a Gaussian smearing of 0.2 eV. Each energy had a search for lower electronic states. rev-vdW-DF2's also tested for a magnet, and the other methods have spin only where it found one. In a bond or a structure the slab's atoms are marked (s) and the layer's (l), and z is from the slab's highest atom under the layer alone. Atoms count as bonded within 1.22 times the sum of their covalent radii plus 0.1 Å, and hollows of different stacking aren't told apart. Wavenumbers are with the slab held still, so by the reduced mass the stretch of a bond to one of its atoms is too low, by up to about half where that atom is much the lighter. The layer is held still too, so the stretch of a heavy atom's bond to one of its light atoms can be several times too low. The layer's copies are spectators, and whatever the equation names is added to them. Every structure has that same count, which stay whole on the slab but are arranged anew, and its energy is taken against the layer alone, as its own search arranged it, which needn't be the lowest way. What is added can squeeze the spectators into the rest of a small cell, which can cost more than on a wide face at this coverage. Only a metal atom that is added, bare or in a complex, may bond to spectators, and not if one of its ligands is their like. Any other bond to one counts as another species, and so as another step. Whether such a layer would form, or last at a process's temperature, isn't tested here.", "the_layer_alone_in_rev-vdW-DF2": {"copies_by_their_bonds": {"H to 3 Mo": 20}}, "known_errors": ["Against 9 binding energies of H, O and small molecules on Ru, Rh and Ir, derived from measurements, the mean absolute error was 0.33 eV (29% of the mean size) in rev-vdW-DF2, 0.49 (43%) in r²SCAN+rVV10, 0.33 (29%) in optB88-vdW and 0.29 (25%) in RPBE. In rev-vdW-DF2, all of them were too strong. RPBE's error is mostly that of NH₃ and two alkanes, which it binds too weakly or not at all. In rev-vdW-DF2, 7 differences between them of over 0.2 eV (0.61 on average) were 25% off, and 100% had the right sign. So rev-vdW-DF2 missed our pass mark (0.2 eV and 25%, with differences under 50% off and 85% right in sign). Trends between faces are barely tested. No measured case had a halogen, a precursor or a large ligand, or was on Mo or a compound.", "In all 26 whole reactions that were checked against tabulated enthalpies (of metal halides, carbonyls and RuO₄), all four methods put the way from the gaseous precursor to the film too far uphill, by a mean 1.6 to 1.9 eV a molecule (47% to 57% of the mean size). Their spread doesn't show this error, and how it's shared among the steps is unknown.", "That check is of clean faces. Among spectators only two values were checked, water's binding among O on Ru and CO's barrier to burning among O on Rh (with 0.44 of a layer, against the measured 0.5), and the mean absolute error was 0.18 eV (20% of the mean size) in rev-vdW-DF2, 0.33 (37%) in r²SCAN+rVV10, 0.18 (21%) in optB88-vdW and 0.27 (30%) in RPBE. These are too few for a pass.", "A lower arrangement may exist. A fragment that is no step's reactant has seldom had such a start.", "Of 161 random states and tops on covered faces, a search twice as long from another seed found one lower by over 0.1 eV for 29 (18%), by 1.12 eV at most, and only a higher one for 25. It found one for 1 of the 2 that had none.", "In 14 random cases with no spin in the narrower cells, VASP's r²SCAN+rVV10 gave the saddles' heights over their two ends within 0.008 eV of this program's on average (1.0% of their mean size), and 0.04 eV at worst."], "search": "The learned potential PET-MAD relaxed 56 starts, and then 32 changes to the lowest. The starts brought the free molecule down onto the layer or into a hole in it, or took its poses from the clean face, so a lower form may lie behind a barrier. Some were set aside, as it broke up (1 start). Another learned potential relaxed the lowest again. DFT relaxed 3 of the proposed structures.", "reaction": "Mo(C6H6)(CO)3(g) → Mo(C6H6)(CO)3*", "its_energy_eV": {"covered": {"rev-vdW-DF2": -4.53, "r²SCAN+rVV10": -5.09, "optB88-vdW": -4.23, "RPBE": -1.75, "range": "3.34 eV, 86% of their mean size (0.86 eV without RPBE)", "signs": "agree"}, "clean": {"rev-vdW-DF2": -5.33, "r²SCAN+rVV10": -5.86, "optB88-vdW": -5.06, "RPBE": -2.67}}, "rise_from_the_clean_face_eV": {"rev-vdW-DF2": 0.79, "r²SCAN+rVV10": 0.77, "optB88-vdW": 0.83, "RPBE": 0.91, "range": "0.14 eV, 17% of their mean size (0.06 eV without RPBE)", "signs": "agree"}, "entrance": "PET-MAD pressed the molecule through the layer onto the slab and lifted it off in several ways, and DFT relaxed only the highest point of the lowest one or two, with the height of its centre held and springs that keep its bonds from stretching far, which can raise it. A point whose layer then moved by over 0.8 Å is passed over, so the easiest way in may be lower. It lay 3.3 Å from the slab, and at -0.46 eV against the free molecule in rev-vdW-DF2. So no clear barrier over the gas was seen, but the potential may hide one further in.", "in_rev-vdW-DF2": {"bonded": "Mo to 3 Mo; C to 3 Mo (×3); O to 2 Mo (×2); O to 1 Mo", "bonded_on_the_clean_face": "Mo to 3 Mo; C to 3 Mo (×3); O to 2 Mo (×2); O to 1 Mo", "bonds_to_the_slab_Å": {"Mo1–Mo(s)": [2.83, 2.94, 2.94], "C14–Mo(s)": [2.18, 2.24, 2.29], "O15–Mo(s)": [2.13, 2.29], "C16–Mo(s)": [2.21, 2.31, 2.31], "O17–Mo(s)": [2.17], "C18–Mo(s)": [2.18, 2.24, 2.29], "O19–Mo(s)": [2.13, 2.29]}, "own_bonds_Å": {"Mo1–C2": 2.36, "Mo1–C4": 2.35, "C2–C4": 1.41, "Mo1–C6": 2.38, "C4–C6": 1.43, "Mo1–C8": 2.38, "C6–C8": 1.41, "Mo1–C10": 2.36, "C8–C10": 1.42, "Mo1–C12": 2.36, "C2–C12": 1.42, "C10–C12": 1.41, "Mo1–C14": 2.06, "C14–O15": 1.36, "Mo1–C16": 2.06, "C16–O17": 1.28, "Mo1–C18": 2.06, "C18–O19": 1.36}, "bader_charge_e": -2.55, "bader_charges_e": {"Mo1": 1.25, "C2": -0.08, "C4": -0.09, "C6": -0.08, "C8": -0.08, "C10": -0.09, "C12": -0.08, "C14": -0.27, "O15": -1.07, "C16": -0.05, "O17": -1.08, "C18": -0.27, "O19": -1.07}, "work_function_eV": {"the_layer_alone": 4.84, "with_it": 3.91}, "wavenumbers_cm-1": "48 66 73 139 144 148 198 233 248 288 294 299 313 316 345 350 394 395 406 411 432 460 475 537 542 590 593 624 634 754 861 863 923 931 960 963 994 998 1005 1032 1040 1131 1137 1142 1302 1322 1354 1429 1430 1474 1484 3100 3103 3106 3113 3115 3118", "to_the_nearest_spectators_Å": ["O17–H(l) 2.33", "O17–H(l) 2.33", "O15–H(l) 2.88"], "structure_Å": "Mo1 0.00 0.00 2.45; C2 -1.28 -0.06 4.44; H3 -2.37 0.00 4.45; C4 -0.62 -1.30 4.31; H5 -1.20 -2.22 4.23; C6 0.80 -1.36 4.23; H7 1.29 -2.32 4.08; C8 1.55 -0.17 4.25; H9 2.63 -0.20 4.11; C10 0.89 1.09 4.35; H11 1.47 2.01 4.30; C12 -0.52 1.14 4.45; H13 -1.03 2.10 4.47; C14 -0.15 -1.76 1.40; O15 0.22 -3.04 1.71; C16 -1.55 1.10 1.66; O17 -2.51 1.77 2.17; C18 1.61 0.74 1.41; O19 2.94 0.81 1.71; Mo(s) -1.74 -0.67 0.18; Mo(s) 0.05 1.86 0.18; Mo(s) 0.99 -0.70 -0.11; Mo(s) -0.91 -3.26 -0.08; Mo(s) 1.76 -3.32 0.05; Mo(s) -2.77 1.95 0.03; Mo(s) 2.77 1.95 -0.08; Mo(s) 3.72 -0.55 0.05; H(l) -2.27 3.81 1.07; H(l) -4.35 0.87 1.07; H(l) -2.33 -4.19 1.05"}, "doubts": ["Some of these results are doubtful; see the notes after them."], "notes_on_the_results": {"doubts": ["On PET-MAD 14 of 112 starts of Mo(C6H6)(CO)3* on the clean face broke up, so it may split as it lands. Its state is only the lowest that stayed whole."]}, "run_times": ["a search for a fragment's layers with the learned potential PET-MAD (142 atoms): 2,122 s on 16 vCPUs (AMD EPYC).", "anneals by molecular dynamics, and relaxations with a learned potential, and not DFT (120 atoms): 104 s on one shared H100.", "relaxations with a learned potential, and not DFT, 2 runs (120 to 139 atoms): 1 to 2 s each on one shared H100.", "rev-vdW-DF2 relaxation of a slab in our DFT code, 7 runs (120 to 139 atoms): 72 to 1,508 s each on 16 vCPUs (AMD EPYC, Intel Xeon).", "rev-vdW-DF2 single point on a slab in our DFT code, with a search for lower electronic states, 6 runs (120 to 139 atoms): 46 to 1,107 s each on 16 vCPUs (AMD EPYC, Intel Xeon).", "a search for a fragment's poses with the learned potential PET-MAD (119 atoms): 2,247 s on 16 vCPUs (AMD EPYC).", "a search for a fragment's poses among spectators with the learned potential PET-MAD (139 atoms): 1,148 s on 16 vCPUs (Intel Xeon).", "r²SCAN+rVV10 single point on a slab in our DFT code, with a search for lower electronic states, 4 runs (120 to 139 atoms): 262 to 371 s each on 16 vCPUs (AMD EPYC).", "optB88-vdW single point on a slab in our DFT code, with a search for lower electronic states, 4 runs (120 to 139 atoms): 72 to 132 s each on 16 vCPUs (AMD EPYC).", "RPBE single point on a slab in our DFT code, with a search for lower electronic states, 4 runs (120 to 139 atoms): 77 to 269 s each on 16 vCPUs (AMD EPYC, Intel Xeon).", "rev-vdW-DF2 force constants of an adsorbate by finite differences in our DFT code, 4 runs (139 atoms): 888 to 2,775 s each on 16 vCPUs (AMD EPYC, Intel Xeon).", "rev-vdW-DF2 relaxation with a molecule's height held in our DFT code, with the learned potential PET-MAD choosing the steps, 2 runs (139 atoms): 560 to 637 s each on 16 vCPUs (Intel Xeon).", "a run of our DFT code that needed more memory (139 atoms): 347 s on 16 vCPUs (AMD EPYC).", "rev-vdW-DF2 single point on a slab in our DFT code, with a search for lower electronic states (139 atoms): 402 s on 32 vCPUs (AMD EPYC)."]}